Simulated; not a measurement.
{"formula": "HfTaIr6", "space_group": "P4/mmm", "property": "electric field gradients and quadrupole couplings", "method": {"name": "r²SCAN", "program": "dft", "known_error": "These runs use's own PAW data, which differ from the ground state's."}, "notes": ["The gradients are for atoms at rest. Vzz is the tensor's principal value of largest size. A coupling is the size of eQVzz/h, for the isotope's tabulated quadrupole moment Q (Stone, IAEA, INDC(NDS)-0833, 2021). A site's number counts its element's sites in the structure's order.", "Spin–orbit coupling is left out, which can move the gradients at and beside Hf, Ta and Ir. In our tests it moved some heavy elements' by next to nothing, and Bi's in Bi₂Se₃ by over half."], "caution": "Some of these results are doubtful; see the notes after them.", "structure": {"cell": {"a": 5.546, "c": 3.915}, "sites": [["Hf", "1a", 0, 0, 0], ["Ta", "1c", 0.5, 0.5, 0], ["Ir", "2f", 0, 0.5, 0], ["Ir", "4k", 0.2544, 0.2544, 0.5]], "relaxed_in": "r²SCAN", "starting_structure": "a guess, made by putting other elements into another crystal's structure, and relaxing or resizing it with learned potentials"}, "values": {"sites": {"Hf": {"Vzz_1e21_V_per_m2": null}, "Ta": {"Vzz_1e21_V_per_m2": null}, "Ir1": {"Vzz_1e21_V_per_m2": -2.65, "asymmetry": 0.63, "Vzz_axis": "along c", "isotope": "191Ir", "quadrupole_coupling_size_MHz": 52.3, "highest_NQR_line_MHz": 27.9}, "Ir2": {"Vzz_1e21_V_per_m2": -2.93, "asymmetry": 0.02, "Vzz_axis": "at right angles to c", "isotope": "191Ir", "quadrupole_coupling_size_MHz": 57.8, "highest_NQR_line_MHz": 28.9}}}, "ground_state": {"method": "r²SCAN", "program": "dft", "energy_above_hull_meV_per_atom": 0, "magnetic_order": "none"}, "notes_on_the_results": {"notes": ["In 10²¹ V/m², Vzz comes out as −0.02 (asymmetry 0.00) at Hf and +0.15 (asymmetry 0.00) at Ta. That isn't given as a value, since it changes much with the k-points.", "At Ir1, a coarser mesh of k-points changes the gradient by 8%.", "At Ir2, a coarser mesh of k-points changes the gradient by 9%.", "By Löwdin's projections in the DFT code, Ir1's d orbitals hold 7.91 electrons, and dxy + dx²−y² − (dxz + dyz)/2 − dz² is +0.05, with z along the axis of Vzz; Ir2's d orbitals hold 7.90 electrons, and dxy + dx²−y² − (dxz + dyz)/2 − dz² is +0.05, with z along the axis of Vzz. These counts move charge from anions to cations, so they compare only between sites with like neighbours, and to about 0.03 electron. A positive imbalance makes Vzz more positive, but uneven p orbitals, which aren't counted, often outweigh it.", "The gradient at Ir1 and Ir2 is less sure than the known error says."]}, "run_times": {"this_property": ["r²SCAN single point with electric field gradients (8 atoms, 3,328 k-points): 2.1 min on 4 vCPUs (Intel Xeon).", "r²SCAN single point with electric field gradients on a coarser k-mesh as a check (8 atoms, 1,568 k-points): 82 s on 4 vCPUs (Intel Xeon).", "r²SCAN single point (8 atoms, 784 k-points): 27 s on 4 vCPUs (AMD EPYC).", "Together these used 16 vCPU-minutes."]}}